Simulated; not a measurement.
{"formula": "Fe7Co4Ga", "space_group": "P-1", "property": "electric field gradients and quadrupole couplings", "method": {"name": "r²SCAN", "program": "dft", "known_error": "In our tests on 74 crystals, none a known magnet or with a U, 83 quadrupole couplings lay typically 10% from the measured ones, but small ones can be far off, and in four salts with nearly degenerate d orbitals Fe's Mössbauer splittings were mostly 1.6 to 3 times too large."}, "notes": ["The gradients are for atoms at rest. Vzz is the tensor's principal value of largest size. A coupling is the size of eQVzz/h, for the isotope's tabulated quadrupole moment Q (Stone, IAEA, INDC(NDS)-0833, 2021). A site's number counts its element's sites in the structure's order.", "The gradients are those of the magnetic state, whose order, uneven filling of the orbitals or slight distortion can give a site a gradient or an asymmetry that the structure's symmetry forbids. Where it makes a site's atoms differ, the largest is given. An NQR line leaves out the hyperfine field of that order, which would split it.", "The remaining notes are on the crystal's structure and ground state.", "r²SCAN puts the magnetic metals Cr, Fe and Co too low in energy beside many of their compounds, so one that has been made can seem unstable, most of all where that element is among its competing phases.", "r²SCAN can give a metal moments that are too large, or that the real one lacks, and can choose the wrong order."], "caution": "Some of these results are doubtful; see the notes after them.", "structure": {"cell": {"a": 4.729, "b": 4.953, "c": 6.227, "alpha": 82.3, "beta": 77.84, "gamma": 80.12}, "sites": [["Fe", "1a", 0, 0, 0], ["Fe", "2i", 0.1741, 0.5838, 0.3382], ["Fe", "2i", 0.3362, 0.1688, 0.6647], ["Fe", "2i", 0.4939, 0.7537, 0.9938], ["Co", "2i", 0.1657, 0.0846, 0.3332], ["Co", "2i", 0.3362, 0.6718, 0.661], ["Ga", "1c", 0, 0.5, 0]], "relaxed_in": "r²SCAN", "starting_structure": "a calculated one from the Alexandria database"}, "values": {"sites": {"Fe1": {"Vzz_1e21_V_per_m2": 4.9, "asymmetry": 0.58}, "Fe2": {"Vzz_1e21_V_per_m2": 2.81, "asymmetry": 0.93}, "Fe3": {"Vzz_1e21_V_per_m2": 1.96, "asymmetry": 0.24}, "Fe4": {"Vzz_1e21_V_per_m2": 2.1, "asymmetry": 0.3}, "Co1": {"Vzz_1e21_V_per_m2": 1.6, "asymmetry": 0.68, "isotope": "59Co", "quadrupole_coupling_size_MHz": 16.2, "highest_NQR_line_MHz": 3.31}, "Co2": {"Vzz_1e21_V_per_m2": 0.74, "asymmetry": 0.83, "isotope": "59Co", "quadrupole_coupling_size_MHz": 7.5, "highest_NQR_line_MHz": 1.49}, "Ga": {"Vzz_1e21_V_per_m2": 1.48, "asymmetry": 0.78, "Vzz_axis": "at 79° to its shortest bond (to Fe)", "isotope": "69Ga", "quadrupole_coupling_size_MHz": 6.1, "highest_NQR_line_MHz": 3.35}}}, "ground_state": {"method": "r²SCAN", "program": "dft", "energy_above_hull_meV_per_atom": 53, "magnetic_order": "ferromagnetic"}, "notes_on_the_results": {"notes": ["By Löwdin's projections, Ga's p orbital along the axis of Vzz holds 1.02 electrons, and the two across it 1.04 each on average. These counts move charge from anions to cations, so they compare only between sites with like neighbours, and to about 0.03 electron. In our tests an imbalance of under 0.2 electron followed the gradient poorly.", "At Fe1, Fe2, Fe3, Fe4, Co1 and Co2, a coarser mesh of k-points may change the gradient by up to a quarter, or by 0.04 × 10²¹ V/m² where it is small.", "Where the asymmetry is near 1, Vzz's sign and axis say little."]}, "run_times": {"this_property": ["r²SCAN single point with electric field gradients, 2 runs (12 atoms, spin-polarised): 2.1 min (660 k-points) and 4.4 min (1,400 k-points) on 16 vCPUs (AMD EPYC).", "r²SCAN single point (12 atoms, 660 k-points, spin-polarised): 3.1 min on 16 vCPUs (AMD EPYC).", "Together these used 2.6 vCPU-hours."]}}